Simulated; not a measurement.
{"formula": "Ba2In4GaSn3", "space_group": "P-4m2", "property": "orbital make-up of the electronic states", "method": {"name": "r²SCAN, with Löwdin's projections of the states", "program": "our DFT code", "known_error": "In our tests on 61 crystals, our DFT code and VASP agreed within 0.05 eV on a centre and 1 point on a share nine times in ten, but another choice of orbitals often changes a share by 10 to 60% of itself, and typically moves a centre by 0.1 eV, or by 0.3 for an early metal's d and 0.7 for a metal's p."}, "notes": ["Our DFT code projects the states on free atoms' orbitals, made orthogonal by Löwdin's method, and our own script averages over energy, so counts and shares are approximate.", "A shell's centre is the mean energy of the middle 80% of its filled states, over all its element's atoms, and its marks are the means around their 10% and 90% points. Its count includes its share of the bonds, so a formally empty shell has one too.", "Energies are from the Fermi level, and states are counted down to −17 eV. A shell may have gaps between its marks, so its centre is a mean and needn't be a level. Weight in a distant band can pull a mark far out, and the centre too.", "Densities of states are of both spins, and are converged to about 5%, except beside narrow peaks and in dips. Those at the Fermi level are averaged over about 0.1 eV, so beside a steep edge they take in its tail.", "The rest of the states lies in shells that aren't named, such as most elements' outer s, or in no orbital, as between the atoms. Most metals' empty p shells aren't projected on, so their neighbours' counts and shares take in part of that weight.", "The empty d shell of Ba is projected on for the shares, and not for the counts.", "The d shell of Ba is wide enough to take in part of the neighbours' states, so its weight at the Fermi level can be too high.", "These states are calculated without spin–orbit coupling, which would split Ba 5p, In 5p and Sn 5p.", "The remaining notes are on the crystal's structure and ground state.", "r²SCAN puts grey tin, the reference for Sn, about 0.1 eV per atom too far below white tin, the metal (against the real difference in Mehl et al., arXiv:2010.07168). So a metal's formation energy can be about 0.1 eV too high for each Sn atom, as our fit to measured intermetallics also finds, with a wide scatter. That changes its energy above the hull only where elemental Sn is a competing phase."], "structure": {"cell": {"a": 5.24, "c": 11.133}, "sites": [["Ba", "2g", 0, 0.5, 0.2616], ["In", "1a", 0, 0, 0], ["In", "1b", 0.5, 0.5, 0], ["In", "2g", 0, 0.5, 0.6151], ["Ga", "1c", 0.5, 0.5, 0.5], ["Sn", "1d", 0, 0, 0.5], ["Sn", "2g", 0, 0.5, 0.8721]], "relaxed_in": "r²SCAN", "starting_structure": "a calculated one from the Alexandria database"}, "values": {"filled_shells": {"Ba 5p": {"electrons_per_atom": 6.0, "centre_eV": -14.65, "lower_mark_eV": -14.7, "upper_mark_eV": -14.6}, "In 5s": {"electrons_per_atom": 1.2, "centre_eV": -5.76, "lower_mark_eV": -9.3, "upper_mark_eV": -1.7}, "In 5p": {"electrons_per_atom": 2.1, "centre_eV": -3.52, "lower_mark_eV": -8.6, "upper_mark_eV": -0.9}, "Ga 4s": {"electrons_per_atom": 1.4, "centre_eV": -5.66, "lower_mark_eV": -8.5, "upper_mark_eV": -1.7}, "Ga 4p": {"electrons_per_atom": 2.2, "centre_eV": -2.58, "lower_mark_eV": -7.8, "upper_mark_eV": -0.5}, "Sn 5s": {"electrons_per_atom": 1.4, "centre_eV": -7.64, "lower_mark_eV": -9.6, "upper_mark_eV": -3.1}, "Sn 5p": {"electrons_per_atom": 2.9, "centre_eV": -3.0, "lower_mark_eV": -6.7, "upper_mark_eV": -0.9}}, "states_at_the_fermi_level_per_eV_per_atom": 0.27, "mean_states_per_eV_per_atom_in_ranges_from_the_fermi_level": {"−1.5 to 0 eV": 0.38, "−0.3 to 0 eV": 0.29, "0 to 0.3 eV": 0.35, "0 to 1.5 eV": 0.5}, "shares_at_the_fermi_level_percent": {"In 5p": 28, "Sn 5p": 18, "Ba 5d": 17, "In 5s": 12, "Ga 4p": 12, "Sn 5s": 6, "Ga 4s": 3, "the rest": 5}, "states_at_the_fermi_level_per_eV_per_atom_of_its_element": {"Ba 5d": 0.23, "In 5s": 0.08, "In 5p": 0.18, "Ga 4s": 0.09, "Ga 4p": 0.31, "Sn 5s": 0.051, "Sn 5p": 0.16}}, "ground_state": {"method": "r²SCAN", "program": "our DFT code", "energy_above_hull_meV_per_atom": 36, "magnetic_order": "none"}, "notes_on_the_results": {"notes": ["Within 1.5 eV of the Fermi level the density of states, per eV and atom and averaged over about 0.1 eV, is highest (0.71) at the upper end of that range. Within 1.5 eV of the Fermi level it is lowest (0.26) at −0.05 eV."]}, "run_times": {"this_property": ["Our DFT code, r²SCAN single point with density of states, 2 runs (10 atoms, 196 k-points, 1,014-point k-mesh for the density of states): 43 s each on 16 vCPUs (AMD EPYC).", "Of these, the runs added for the analysis of the shells (methods run: r²SCAN) used 11 vCPU-minutes.", "Of these, the runs added for the analysis of the Fermi level (methods run: r²SCAN) used 11 vCPU-minutes.", "A calculation may also rest on runs that weren't added for it."]}}